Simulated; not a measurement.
{"film": "NiSi", "face": "NiSi(111)", "precursor": "Ni(CH2CHCH2)Cp", "co_reactants": ["SiH3CH3"], "abbreviations": {"CpH": "cyclopentadiene, C5H6", "Cp": "cyclopentadienyl, C5H5"}, "about": "A calculated cycle of thermal atomic layer deposition (ALD), in growth on one face of the film itself, so it says nothing of nucleation on another material. Its values are calculated, and use a measurement only where they say so. The precursor and the process may never have been tried, and volatility wasn't calculated. * marks an adsorbed species, (g) a gas and (s) a solid. Formulas show which atoms are joined, and no multiple bonds.", "caveat": "In rev-vdW-DF2's tests of this slab with Cl, CO and an adatom, a finer k-mesh than the energies' moved an energy of adsorption by up to 0.01 eV (0.8%), a wider cell (where the site was the same) by 0.009 eV (0.7%), and more held layers by 0.03 eV (2.3%), where the percentages are of those energies' mean size.", "series": ["Thermal ALD on NiSi(111) with SiH3CH3, in which the metal's precursor changes", "Thermal ALD on NiSi(111) from Ni(CH2CHCH2)Cp, in which the co-reactant changes", "Thermal ALD from Ni(CH2CHCH2)Cp and SiH3CH3, in which the film or its face changes"], "conditions": "Ni(CH2CHCH2)Cp at 10 Pa for 2 s, then SiH3CH3 at 100 Pa for 10 s, each followed by 5 s in vacuum.", "method": {"slab": "The slab was cut from the crystal at rev-vdW-DF2's lattice (a = 5.156, b = 3.364, c = 5.600 Å), and is 8.2 Å thick, with its lowest 57% of atoms held and Ni and Si outermost. In rev-vdW-DF2 it had the lowest surface energy, by only 1 to 3%, of 39 endings of 9 low-index faces that aren't polar, each in its smallest cell, at chemical potentials midway between those of the film's equilibria with its two neighbouring solids.", "dft": "Plane-wave PAW DFT in our DFT code. Each adsorbed fragment and each step was calculated alone on a slab about 11 to 14 Å wide. Learned potentials proposed poses and paths, and rev-vdW-DF2 gave the structures and the adsorbates' harmonic vibrations. r²SCAN+rVV10, optB88-vdW and RPBE are single points on those. optB88-vdW is close kin to rev-vdW-DF2, so their agreement shows little. RPBE has no dispersion, and can leave a molecule unbound on those structures, which acts as a false barrier to its landing, so its kinetics means little for bulky precursors.", "network": "The steps were listed by rule: the loss of each ligand, the scissions of small fragments, chosen transfers of H and of ligands, and the ways to volatile products. A step outside that list may be faster. A metal complex or silane that any of our cycles doses is taken only in the pose in which it lands, even where a step makes it on the face. Some have a form that is lower by 0.2 to about 2 eV, so such a step can be far too slow. A larger ligand breaks down only by the one or two routes that a rough search with the learned potential PET-MAD found easiest, and takes H in one order. That choice matters: for one Ru precursor, adding other cycles' carbon fragments cut the growth 7 to 600 times, and the precursor's own deposition thousands of times.", "rates": "Harmonic transition-state theory, on the adsorbates' own modes less a saddle's lowest, with those under 50 cm⁻¹ raised to that, and ideal gases with their full entropy. There's no tunnelling, and equivalent paths count once. Diffusion and a molecule's landing in its adsorbed state are assumed to have no barrier. An atom joins or leaves a solid, with no barrier, as a bare adatom. On a flat face a lone one usually lies well above the solid, so the last ligand may leave more easily at a real step or island. A metal atom can also do so with one of the face's O, as at a kink, and in a further run with one halogen. Either can give etching, which may or may not be real. Where DFT's layers of a compound film's own elements, or of Al or Zn, gather into islands, atoms also pass straight between those and the solids, which can speed etching as well as growth, though a step's values are a lone adatom's. Other atoms first have to leave theirs.", "simulation": "Our own mean-field rate equations, with 15 sites a nm² and nothing fitted to measurements, ran from the clean face for up to 100 cycles. Residues can go on building up for thousands, so even a growth that isn't marked as still changing may later fall, or stop. By-products never return, one with a metal, Si or B but no C or H leaves no faster than its vapour pressure in that functional allows (where it isn't also a reactant, and the calculated solids and 100 Pa of O2 can make it up; RPBE's is often many powers of ten above the others', and can give false etching), and the face keeps its structure. In a cycle, residues stay on top and block the face, and a solid that their chemical potentials favour is only noted. The precursor was also run by itself, on the steps that all its cycles on this face share, and once more with its metal's carbides, nitrides, oxides and phosphides free to grow and one atomic layer of the film within reach. Any carbon of its own can also become graphite, with no barrier, in a third such run, and in no other. In those three its own O, and its N except on a nitride, are crowded as its other fragments are. No other solid has a surface of its own, so the model can miss the growth of an oxide that ends a real window. The cycles ended sooner only where they repeated exactly, or were very slow to integrate. Any others are marked as still changing if their deposit varied by over 5% plus 0.005 atoms a nm² in the last 30, unless they swing. A swing's mean can depend on the time steps. The metal and each calculated compound of the film's two elements can grow, with no barrier to nucleation or to mixing, though a bare metal atom reaches a compound only through its pure solid, and one atomic layer of the earlier film can react in each cycle, or in the whole of a reactant's run by itself. Many windows rest on that depth. Si or B that nothing takes up stays adsorbed, so its dose limits itself by assumption. Bare foreign adatoms that are under 1e-20 a site name no solid, unless the face also holds islands of them, or bare carbon chains.", "crowding": "A fragment's binding weakens as in DFT's layers of it, or of one with the same two or more atoms other than H, and steeply beyond the densest, which a small cell can make too sharp for a large ligand. Any other, and NH3, is raised by the layer's spreading pressure times its van der Waals footprint, and if it's volatile by at most its binding. Any attraction in DFT's layers is left out, unless single atoms gather into islands. A gas with a calculated vapour pressure counts as volatile above 1e-4 Pa, a sharp switch that can itself start or stop the growth. Only this cycle's own layers lend their curves, so another cycle on this face may crowd the same fragment differently. A molecule that may lie on top of the layer takes almost no room, so one that evaporates slowly can pile up past a layer. A metal complex's saddle is raised as its reactants are, and any other by the mean of its two sides. There are no hydrogen bonds between unlike species, so NH3 and H2O are hindered too much. In 5678 of our rev-vdW-DF2 calculations of a fragment or a saddle in a layer of another, made after this rule was chosen, the mean rise was 0.52 eV, and 0.80 eV by this rule, whose mean error was 0.50 eV (77% of the rises' mean size). 40% of those layers were of O, CO, Cl or F, and 75% on pure metals. A full layer can jam, since a step's products need their whole size in it, which can give a false lack of growth. Growth can be very sensitive to those sizes: making one residue 7% smaller cut one cycle's a hundredfold, and giving fragments that differ only in H their own sizes, in place of one, moved some onsets by over 200 K, in several functionals alike. The model also assumes that H crowds only H, that bare metal atoms crowd only each other, that a co-reactant's own O, N, halogen, Si, B, Al or Zn species crowd only each other (but for O beside a halide or oxide precursor), and that all the rest crowd each other. In DFT's layers those groups do crowd each other. The assumption stands in for a real layer's defects and for reactions on top of it, so the groups' amounts can add up to more than a real face holds. One further run has a single group. Where a layer was calculated in two cells, and its lone fragment binds more strongly in the wider one than in the narrower, that gain is left out, as is any smaller repulsion."}, "checks_against_measurements": ["This model missed our pass mark against published processes (70% of each outcome right, and temperatures within 50 K, better than guessing their median and 75% in order). So did an earlier version, whose cases guided its changes. It ran at its own doses, on flat faces, and is fitted to no case, but wasn't built blind to any. Growth counted, self-limited or not, at any temperature that the paper tried, unless one foreign solid stayed favoured. The figures are rev-vdW-DF2's. Its new cases are too few for a pass. Of 6 processes that grew the metal, it grew it in 3, but all of those are just old cases with one more dose. In 6 that grew an oxide or a nitride, it grew no metal, but nothing else either. For 7 precursors, its temperatures of decomposition were a mean 219 K from the published ones (42% of the absolute temperature; +162 K with its sign), or 120 K (23%; +40 K) if their carbon can become graphite, against 85 K for guessing their median. Many of the published ones are only upper bounds, and one is disputed. On the old cases, which are no test of the changes, it grew the metal in 19 of the 24 that did (RPBE in 4, and rev-vdW-DF2 in 2 if every adsorbate crowds every other), and wrongly in 3 of the 11 that didn't. It was off by 78 K (16%; +58 K) in 18 lowest reported temperatures of growth, against 47 K for guessing, and by 267 K (50%; +255 K) in 8 of decomposition, or 126 K (24%; +37 K) with graphite, against 86 K. Temperatures outside 50 to 650 °C count as those ends, and without graphite 9 of the 15 precursors didn't decompose below 650 °C. Most of the processes that grew the metal burn the ligands of Ru, Rh or Ir, and none confirms the model's growth from a chloride, or of a silicide or an aluminide.", "Against the tabulated enthalpies of 26 whole reactions of 12 precursors (halides, carbonyls and RuO₄), for each molecule of precursor, the mean absolute error was 1.57 eV (47% of the mean size) in rev-vdW-DF2, 1.59 (47%) in r²SCAN+rVV10, 1.94 (57%) in optB88-vdW and 1.76 (52%) in RPBE. Every one was too far uphill in every method, so the methods' spread doesn't show this error. VASP repeated three of them in all but RPBE, and was a further 0.05 to 0.36 eV uphill (2% to 13% of the error). In rev-vdW-DF2, 93 differences between them of over 0.3 eV (5.1 on average) were 15% off, and 95% had the right sign. So rev-vdW-DF2 missed our pass mark (0.5 eV and 15%). For 3 that burn two precursors' ligands, the mean absolute error was 5.53 eV (8.9% of the mean size) in rev-vdW-DF2, 4.46 (7.1%) in r²SCAN+rVV10, 5.67 (9.1%) in optB88-vdW and 4.88 (7.8%) in RPBE. So rev-vdW-DF2 missed our pass mark (the same).", "Against 15 barriers of small molecules on Ru, Rh, Ir and NiAl, derived from measurements (three are those of functionals that match molecular beams, one of them RPBE), the mean absolute error was 0.41 eV (46% of the mean size) in rev-vdW-DF2, 0.50 (55%) in r²SCAN+rVV10, 0.35 (39%) in optB88-vdW and 0.16 (18%) in RPBE. On average rev-vdW-DF2 put the 7 from the gas 0.56 eV (77%) too low, the 5 splittings on the surface 0.29 eV (31%) too low and the 3 recombinations 0.28 eV (22%) too high. In rev-vdW-DF2, 29 differences between them of over 0.2 eV (0.87 on average) were 58% off, and 86% had the right sign. So rev-vdW-DF2 missed our pass mark (0.2 eV and 25%, with differences under 50% off and 85% right in sign). RPBE met it. Trends between faces are barely tested. No measured case had a halogen, a precursor or a large ligand, or was on Mo or a silicide.", "Against 9 binding energies of H, O and small molecules on Ru, Rh and Ir, derived from measurements, the mean absolute error was 0.33 eV (29% of the mean size) in rev-vdW-DF2, 0.49 (43%) in r²SCAN+rVV10, 0.33 (29%) in optB88-vdW and 0.29 (25%) in RPBE. In rev-vdW-DF2, all of them were too strong. RPBE's error is mostly that of NH₃ and two alkanes, which it binds too weakly or not at all. In rev-vdW-DF2, 7 differences between them of over 0.2 eV (0.61 on average) were 25% off, and 100% had the right sign. So rev-vdW-DF2 missed our pass mark (0.2 eV and 25%, with differences under 50% off and 85% right in sign). Trends between faces are barely tested. No measured case had a halogen, a precursor or a large ligand, or was on Mo or a compound."], "this_network": {"fragments": 59, "steps": {"with a saddle": 85, "with no saddle on their lowest proposed path": 1, "with an estimated top": 2}, "layers": 13}, "how_steps_are_given": "Each functional's list is the reaction energy and the barrier (electronic, in eV), and log10 of the rate constant per second at 200, 300 and 400 °C. All are for the bare face, and count from reactants that lie apart, so crowding changes them. A rate is the constant times each reactant's coverage, and a landing's is for one site at its dose's pressure. The bonds and the prefactor are rev-vdW-DF2's, and the prefactor goes with the electronic barrier at 300 °C. The lists of fastest steps rank only scissions, chosen transfers and desorption, and not additions or most other reverse steps, which may be faster.", "cycle": {"simulation": "rev-vdW-DF2's at 400 °C", "outcome": "no growth of NiSi, with solid C favoured", "route": "A closed route for one unit of film, which doesn't run at any useful rate. It's pieced together from the commonest steps in any of that simulation's cycles, with a preference for taking up a co-reactant and for ordinary by-products. It builds more of a large ligand than it takes up, by running that ligand's breakdown backwards. That is unlikely to be real, as the listed steps can make few other large molecules.", "net": {"reaction": "Ni(CH2CHCH2)Cp(g) + SiH3CH3(g) → NiSi(s) + 9/5 CpH(g) + 13/5 H2(g)", "electronic energy, and free energy at 200, 300 and 400 °C with each gas at 1 bar, in eV": {"rev-vdW-DF2": [-0.46, -1.99, -2.25, -2.52], "r²SCAN+rVV10": [-0.14, -1.67, -1.93, -2.2], "optB88-vdW": [-0.32, -1.85, -2.11, -2.38], "RPBE": [-0.19, -1.72, -1.98, -2.24]}, "agreement": "The functionals agree on the sign at 300 °C, where they differ by up to 0.32 eV, or 15% of its mean size.", "by_other_methods": {"about": "Enthalpy at 298 K, partly from measurement. The gases and the solid's free atoms are in each method, in Gaussians, with rev-vdW-DF2's vibrations. The atoms condense by their elements' measured enthalpies of sublimation (CRC Handbook, 2000), and a compound forms from its elements in rev-vdW-DF2. It has no spin–orbit coupling, whose lowering of a heavy atom would put deposition further downhill. No rate or simulation uses it. Against the tabulated enthalpies of 12 reductions of gaseous halides and oxides by H₂, the mean absolute error was 0.46 eV (20% of the mean size) in ωB97M-V, 0.55 (23%) in ωB97M(2) and 0.35 (15%) in CCSD(T). So ωB97M-V missed our pass mark (0.5 eV and 15%). On the 26 reactions by which the slabs' methods were checked, the mean absolute error was 0.72 eV (21% of the mean size) in ωB97M-V, 0.85 (25%) in ωB97M(2) and 0.32 (9.4%) in CCSD(T). On the 3 that burn ligands, the mean absolute error was 1.68 eV (2.7% of the mean size) in ωB97M-V, 1.68 (2.7%) in ωB97M(2) and 0.32 (2.1%) in CCSD(T) (on the 1 that gave a value). No scored case had Rh or Ir. The double hybrid ωB97M(2) can break down on Ni and Co complexes: it gives 4.0 eV for Ni(CO)4 → Ni + 4 CO, over twice CCSD(T)'s 1.9. No scored case had Co.", "enthalpy_at_25_°C_eV": {"CCSD(T)": -0.26, "ωB97M-V": -1.14, "ωB97M(2)": 0.81}}}, "doses": [{"dose": "Ni(CH2CHCH2)Cp", "sum": "Ni(CH2CHCH2)Cp(g) + 4/15 SiCH3* + 0.3667 C2* + 11/15 Si* → NiSi(s) + 9/5 CpH(g)", "steps": [{"step": "Ni(CH2CHCH2)Cp(g) → Ni(CH2CHCH2)(Cp)*", "rev-vdW-DF2": [-1.93, 0.0, 3.8, 3.8, 3.7], "r²SCAN+rVV10": [-2.15, 0.0, 3.8, 3.8, 3.7], "optB88-vdW": [-2.04, 0.0, 3.8, 3.8, 3.7], "RPBE": [-0.57, 0.0, 3.7, 2.8, 2.3]}, {"step": "Ni(CH2CHCH2)(Cp)* → Ni(Cp)* + CH2CHCH2*", "rev-vdW-DF2": [-2.65, 0.48, 8.7, 9.6, 10.2], "r²SCAN+rVV10": [-2.92, 0.49, 8.6, 9.5, 10.2], "optB88-vdW": [-2.53, 0.48, 8.7, 9.6, 10.2], "RPBE": [-2.44, 0.43, 9.2, 10.0, 10.6], "bonds_at_the_saddle": "Ni–C 2.86 Å", "log10_prefactor": 13.9}, {"step": "Ni(Cp)* → Ni* + (Cp)*", "rev-vdW-DF2": [-0.29, 1.06, 1.6, 3.6, 4.9], "r²SCAN+rVV10": [-0.38, 1.1, 1.3, 3.3, 4.7], "optB88-vdW": [-0.23, 1.04, 1.9, 3.8, 5.2], "RPBE": [-0.02, 1.24, -0.3, 2.0, 3.6], "bonds_at_the_saddle": "Ni–C 2.95 Å", "log10_prefactor": 12.9}, {"step": "CH2CHCH2* → CH2CHCH* + H*", "rev-vdW-DF2": [0.37, 1.2, 3.3, 4.8], "r²SCAN+rVV10": [0.28, 1.34, 0.8, 3.0, 4.6], "optB88-vdW": [0.37, 1.38, 0.4, 2.6, 4.2], "RPBE": [0.34, 1.39, 0.3, 2.6, 4.2], "bonds_at_the_saddle": "C–H 1.76 Å", "log10_prefactor": 14.8}, {"step": "CH2CHCH* → CHCHCH* + H*", "rev-vdW-DF2": [-0.31, 0.84, 5.8, 7.1, 8.0], "r²SCAN+rVV10": [-0.37, 0.89, 5.2, 6.6, 7.6], "optB88-vdW": [-0.37, 0.87, 5.4, 6.8, 7.7], "RPBE": [-0.31, 0.9, 5.1, 6.5, 7.5], "bonds_at_the_saddle": "C–H 1.58 Å", "log10_prefactor": 14.4}, {"step": "CHCHCH* → C2H2* + CH*", "times": "1/5", "rev-vdW-DF2": [0.18, 1.6, -3.5, -0.6, 1.4], "r²SCAN+rVV10": [0.06, 1.6, -3.4, -0.6, 1.4], "optB88-vdW": [0.27, 1.67, -4.2, -1.2, 0.9], "RPBE": [0.25, 1.78, -5.3, -2.2, 0.1], "bonds_at_the_saddle": "C–C 2.24 Å", "log10_prefactor": 13.5}, {"step": "SiCH3* → CH3* + Si*", "times": "4/15", "rev-vdW-DF2": [-0.27, 1.18, 0.0, 2.1, 3.6], "r²SCAN+rVV10": [-0.33, 1.14, 0.4, 2.5, 3.9], "optB88-vdW": [-0.27, 1.29, -1.2, 1.2, 2.8], "RPBE": [-0.22, 1.28, -1.1, 1.2, 2.9], "bonds_at_the_saddle": "C–Si 2.24 Å", "log10_prefactor": 12.5}, {"step": "C2* → 2 C*", "times": "0.3667", "rev-vdW-DF2": [0.35, 1.96, -7.2, -3.6, -1.1], "r²SCAN+rVV10": [0.06, 2.13, -9.0, -5.1, -2.3], "optB88-vdW": [0.35, 1.92, -6.8, -3.3, -0.8], "RPBE": [0.31, 1.99, -7.5, -3.8, -1.3], "bonds_at_the_saddle": "C–C 2.45 Å", "log10_prefactor": 13.6}, {"step": "CH3* → CH2* + H*", "times": "4/15", "rev-vdW-DF2": [0.17, 1.48, -2.2, 0.3, 2.1], "r²SCAN+rVV10": [0.06, 1.51, -2.5, 0.0, 1.9], "optB88-vdW": [0.18, 1.56, -3.1, -0.4, 1.5], "RPBE": [0.32, 1.59, -3.3, -0.6, 1.3], "bonds_at_the_saddle": "C–H 1.87 Å", "log10_prefactor": 13.3}, {"step": "CH2* → CH* + H*", "times": "4/15", "rev-vdW-DF2": [0.02, 1.29, 1.1, 3.2, 4.7], "r²SCAN+rVV10": [-0.02, 1.37, 0.2, 2.5, 4.1], "optB88-vdW": [0.04, 1.3, 0.9, 3.1, 4.7], "RPBE": [0.05, 0.8, 3.0, 4.6], "bonds_at_the_saddle": "C–H 1.76 Å", "log10_prefactor": 14.6}, {"step": "C* + H* → CH*", "times": "11/15", "rev-vdW-DF2": [-0.42, 1.34, -0.3, 2.1, 3.8], "r²SCAN+rVV10": [-0.24, 1.63, -3.3, -0.4, 1.7], "optB88-vdW": [-0.39, 1.38, -0.7, 1.8, 3.5], "RPBE": [-0.43, 1.34, -0.3, 2.1, 3.8], "bonds_at_the_saddle": "C–H 1.73 Å", "log10_prefactor": 13.9}, {"step": "2 CH* → C2H2*", "times": "3/5", "rev-vdW-DF2": [-0.19, 1.48, -3.1, -0.3, 1.6], "r²SCAN+rVV10": [-0.15, 1.59, -4.2, -1.2, 0.9], "optB88-vdW": [-0.2, 1.5, -3.3, -0.5, 1.5], "RPBE": [-0.3, 1.45, -2.7, 0.0, 1.9], "bonds_at_the_saddle": "C–C 2.11 Å", "log10_prefactor": 12.7}, {"step": "CHCHCH* + C2H2* → CHCHCHCHCH*", "times": "4/5", "rev-vdW-DF2": [0.59, 1.48, -2.8, -0.1, 1.8], "r²SCAN+rVV10": [0.75, 1.67, -4.8, -1.7, 0.4], "optB88-vdW": [0.62, 1.49, -2.9, -0.2, 1.8], "RPBE": [0.76, 1.67, -4.8, -1.7, 0.4], "bonds_at_the_saddle": "C–C 2.11 Å", "log10_prefactor": 12.9}, {"step": "CHCHCHCHCH* → (Cp)*", "times": "4/5", "rev-vdW-DF2": [-0.45, 1.17, 0.9, 3.0, 4.5], "r²SCAN+rVV10": [-0.36, 1.28, -0.3, 2.0, 3.7], "optB88-vdW": [-0.39, 1.25, 0.0, 2.3, 3.9], "RPBE": [-0.47, 1.2, 0.5, 2.7, 4.3], "bonds_at_the_saddle": "C–C 2.28 Å", "log10_prefactor": 13.3}, {"step": "(Cp)* + H* → CpH*", "times": "9/5", "rev-vdW-DF2": [0.35, 1.22, 0.4, 2.6, 4.1], "r²SCAN+rVV10": [0.45, 1.38, -1.3, 1.2, 3.0], "optB88-vdW": [0.37, 1.24, 0.2, 2.4, 4.0], "RPBE": [0.32, 1.19, 0.7, 2.9, 4.4], "bonds_at_the_saddle": "C–H 1.46 Å", "log10_prefactor": 13.3}, {"step": "CpH* → CpH(g)", "times": "9/5", "rev-vdW-DF2": [1.98, 1.98, -1.5, 2.1, 4.6], "r²SCAN+rVV10": [2.3, 2.3, -4.9, -0.7, 2.2], "optB88-vdW": [1.89, 1.89, -0.5, 2.9, 5.2], "RPBE": [0.78, 0.78, 11.3, 12.7, 13.1], "log10_prefactor": 19.5}, {"step": "Ni* → Ni(s)", "reaction_energy_eV": {"rev-vdW-DF2": 0.51, "r²SCAN+rVV10": 0.51, "optB88-vdW": 0.49, "RPBE": 0.59}}, {"step": "Ni(s) + Si* → NiSi(s)", "reaction_energy_eV": {"rev-vdW-DF2": -0.52, "r²SCAN+rVV10": -0.36, "optB88-vdW": -0.51, "RPBE": -0.45}}]}, {"dose": "SiH3CH3", "sum": "SiH3CH3(g) → 4/15 SiCH3* + 13/5 H2(g) + 0.3667 C2* + 11/15 Si*", "steps": [{"step": "SiH3CH3(g) → SiH3CH3*", "rev-vdW-DF2": [-0.38, 0.0, 5.1, 5.0, 5.0], "r²SCAN+rVV10": [-0.42, 0.0, 5.1, 5.0, 5.0], "optB88-vdW": [-0.42, 0.0, 5.1, 5.0, 5.0], "RPBE": [0.15, 0.15, 1.3, 1.8, 2.2]}, {"step": "SiH3CH3* → SiH2CH3* + H*", "rev-vdW-DF2": [-1.2, 0.18, 9.9, 10.2, 10.4], "r²SCAN+rVV10": [-1.39, 0.12, 10.5, 10.7, 10.9], "optB88-vdW": [-1.19, 0.28, 8.8, 9.3, 9.6], "RPBE": [-1.16, 0.33, 8.3, 8.9, 9.3], "bonds_at_the_saddle": "Si–H 1.78 Å", "log10_prefactor": 11.8}, {"step": "SiH2CH3* → SiHCH3* + H*", "rev-vdW-DF2": [-0.46, 0.4, 8.7, 9.4, 9.9], "r²SCAN+rVV10": [-0.58, 0.31, 9.7, 10.2, 10.6], "optB88-vdW": [-0.41, 0.54, 7.3, 8.2, 8.9], "RPBE": [-0.43, 0.47, 8.0, 8.8, 9.4], "bonds_at_the_saddle": "Si–H 2.17 Å", "log10_prefactor": 12.9}, {"step": "SiHCH3* → SiCH3* + H*", "rev-vdW-DF2": [-0.91, 0.32, 9.9, 10.4, 10.8], "r²SCAN+rVV10": [-1.14, 0.23, 10.7, 11.1, 11.4], "optB88-vdW": [-0.8, 0.47, 8.2, 9.1, 9.6], "RPBE": [-0.86, 0.33, 9.7, 10.3, 10.7], "bonds_at_the_saddle": "Si–H 1.85 Å", "log10_prefactor": 13.2}, {"step": "SiCH3* → CH3* + Si*", "times": "11/15", "values": "as above"}, {"step": "CH3* → CH2* + H*", "times": "11/15", "values": "as above"}, {"step": "CH2* → CH* + H*", "times": "11/15", "values": "as above"}, {"step": "CH* → C* + H*", "times": "11/15", "rev-vdW-DF2": [0.42, 1.76, -4.0, -1.0, 1.2], "r²SCAN+rVV10": [0.24, 1.87, -5.2, -1.9, 0.4], "optB88-vdW": [0.39, 1.78, -4.2, -1.2, 1.0], "RPBE": [0.43, 1.78, -4.2, -1.2, 1.0], "bonds_at_the_saddle": "C–H 1.73 Å", "log10_prefactor": 14.5}, {"step": "2 C* → C2*", "times": "0.3667", "rev-vdW-DF2": [-0.35, 1.61, -3.7, -0.7, 1.4], "r²SCAN+rVV10": [-0.06, 2.07, -8.6, -4.7, -2.0], "optB88-vdW": [-0.35, 1.57, -3.2, -0.3, 1.7], "RPBE": [-0.31, 1.67, -4.3, -1.2, 0.9], "bonds_at_the_saddle": "C–C 2.45 Å", "log10_prefactor": 13.5}, {"step": "2 H* → H2*", "times": "13/5", "rev-vdW-DF2": [1.15, 1.33, -0.4, 2.0, 3.7], "r²SCAN+rVV10": [1.43, 1.52, -2.3, 0.4, 2.3], "optB88-vdW": [1.15, 1.39, -1.0, 1.5, 3.2], "RPBE": [1.08, 1.35, -0.6, 1.8, 3.5], "bonds_at_the_saddle": "H–H 0.88 Å", "log10_prefactor": 13.7}, {"step": "H2* → H2(g)", "times": "13/5", "rev-vdW-DF2": [0.07, 0.07, 10.9, 10.9, 10.8], "r²SCAN+rVV10": [0.06, 0.06, 11.0, 11.0, 10.9], "optB88-vdW": [0.08, 0.08, 10.7, 10.7, 10.7], "RPBE": [-0.02, 0.0, 11.8, 11.6, 11.4], "log10_prefactor": 11.5}]}]}, "competing_reactions": {"fastest_steps_of_each_reactant_and_ligand": {"Ni(CH2CHCH2)(Cp)*": [{"step": "Ni(CH2CHCH2)(Cp)* → Ni(CH2CHCH2)* + (Cp)*", "note": "Its top is the highest of several saddles.", "rev-vdW-DF2": [-2.33, 0.38, 9.3, 10.0, 10.4], "r²SCAN+rVV10": [-2.57, 0.4, 9.1, 9.8, 10.3], "optB88-vdW": [-2.19, 0.41, 9.0, 9.7, 10.2], "RPBE": [-1.96, 0.43, 8.7, 9.5, 10.1], "bonds_at_the_saddle": "Ni–C 2.12 Å", "log10_prefactor": 13.3}, {"step": "Ni(CH2CHCH2)(Cp)* → Ni(Cp)* + CH2CHCH2*", "values": "as above"}, {"step": "Ni(CH2CHCH2)(Cp)* → Ni(cyclo[CCHCHCHCH])(CH2CHCH2)* + H*", "note": "Its top is the highest of several saddles.", "rev-vdW-DF2": [-1.34, 3.3, 5.0, 6.2], "r²SCAN+rVV10": [-1.47, 1.18, 2.2, 4.1, 5.4], "optB88-vdW": [-1.35, 1.17, 2.2, 4.1, 5.4], "RPBE": [-1.29, 1.25, 1.3, 3.4, 4.8], "bonds_at_the_saddle": "C–H 1.36 Å", "log10_prefactor": 14.4}, {"step": "Ni(CH2CHCH2)(Cp)* → Ni(CH2CHCH2)Cp(g)", "rev-vdW-DF2": [1.93, 1.93, -1.3, 2.1, 4.5], "r²SCAN+rVV10": [2.15, 2.15, -3.7, 0.1, 2.8], "optB88-vdW": [2.04, 2.04, -2.5, 1.1, 3.6], "RPBE": [0.57, 0.57, 13.0, 13.1, 13.1], "log10_prefactor": 19.0}], "SiH3CH3*": [{"step": "SiH3CH3* → SiH3CH3(g)", "rev-vdW-DF2": [0.38, 0.38, 11.1, 11.7, 12.0], "r²SCAN+rVV10": [0.42, 0.42, 10.7, 11.3, 11.7], "optB88-vdW": [0.42, 0.42, 10.7, 11.3, 11.8], "RPBE": [-0.15, 0.0, 13.0, 13.1, 13.1], "log10_prefactor": 15.0}, {"step": "SiH3CH3* → SiH2CH3* + H*", "values": "as above"}, {"step": "SiH3CH3* → SiH3* + CH3*", "rev-vdW-DF2": [-1.2, -2.2, 0.2, 1.9], "r²SCAN+rVV10": [-1.39, 1.28, -1.9, 0.5, 2.1], "optB88-vdW": [-1.2, 1.41, -3.3, -0.7, 1.1], "RPBE": [-1.14, 1.51, -4.4, -1.6, 0.3], "bonds_at_the_saddle": "C–Si 2.21 Å", "log10_prefactor": 11.7}], "CH2CHCH2*": [{"step": "CH2CHCH2* → CH2CHCH* + H*", "values": "as above"}], "(Cp)*": [{"step": "(Cp)* → cyclo[CCHCHCHCH]* + H*", "rev-vdW-DF2": [0.35, 1.64, -2.6, 0.2, 2.2], "r²SCAN+rVV10": [0.31, 1.68, -3.1, -0.1, 1.9], "optB88-vdW": [0.28, 1.65, -2.8, 0.1, 2.1], "RPBE": [0.14, 1.78, -4.1, -1.0, 1.1], "bonds_at_the_saddle": "C–H 1.87 Å", "log10_prefactor": 14.6}, {"step": "(Cp)* → CHCHCHCHCH*", "rev-vdW-DF2": [0.45, 1.62, -3.4, -0.5, 1.6], "r²SCAN+rVV10": [0.36, 1.63, -3.6, -0.6, 1.5], "optB88-vdW": [0.39, 1.65, -3.7, -0.7, 1.4], "RPBE": [0.47, 1.68, -4.0, -1.0, 1.1], "bonds_at_the_saddle": "C–C 2.28 Å", "log10_prefactor": 13.8}]}, "the_precursor_alone": {"about": "One dose and purge of the precursor on the clean face at 400 °C, in rev-vdW-DF2's simulation.", "gases_given_off_less_taken_up_per_nm2": {"H2(g)": 6.4, "Ni(CH2CHCH2)Cp(g)": -5.2, "CpH(g)": 3.0, "C2H2(g)": 0.67, "CH3CHCH2(g)": 0.0056}, "left_on_each_nm2": {"Ni*": 2.6, "cyclo[CCCHCHCH]*": 2.6, "cyclo[CH(Si)CHCHCHCH]*": 2.5}, "one_of_its_routes": "Ni(CH2CHCH2)Cp(g) → Ni* + 8/5 CpH(g) + 1/5 H2(g)", "steps": [{"step": "Ni(CH2CHCH2)Cp(g) → Ni(CH2CHCH2)(Cp)*", "values": "as above"}, {"step": "Ni(CH2CHCH2)(Cp)* → Ni(CH2CHCH2)* + (Cp)*", "values": "as above"}, {"step": "Ni(CH2CHCH2)* → Ni* + CH2CHCH2*", "rev-vdW-DF2": [-0.61, 0.9, 2.8, 4.4, 5.6], "r²SCAN+rVV10": [-0.73, 0.92, 2.5, 4.3, 5.5], "optB88-vdW": [-0.56, 0.96, 2.1, 3.9, 5.2], "RPBE": [-0.5, 1.05, 1.2, 3.1, 4.5], "bonds_at_the_saddle": "Ni–C 3.09 Å", "log10_prefactor": 12.3}, {"step": "CH2CHCH2* → CH2CHCH* + H*", "values": "as above"}, {"step": "CH2CHCH* → CHCHCH* + H*", "values": "as above"}, {"step": "CHCHCH* → C2H2* + CH*", "times": "2/5", "values": "as above"}, {"step": "2 CH* → C2H2*", "times": "1/5", "values": "as above"}, {"step": "CHCHCH* + C2H2* → CHCHCHCHCH*", "times": "3/5", "values": "as above"}, {"step": "CHCHCHCHCH* → (Cp)*", "times": "3/5", "values": "as above"}, {"step": "(Cp)* + H* → CpH*", "times": "8/5", "values": "as above"}, {"step": "CpH* → CpH(g)", "times": "8/5", "values": "as above"}, {"step": "2 H* → H2*", "times": "1/5", "values": "as above"}, {"step": "H2* → H2(g)", "times": "1/5", "values": "as above"}]}, "by_thermodynamics": {"about": "Each reactant's most favourable overall reaction by itself or with the film, whatever its rate, among the calculated solids and this network's gases, by rev-vdW-DF2's free energy at 300 °C.", "Ni(CH2CHCH2)Cp": {"reaction": "17 NiSi(s) + Ni(CH2CHCH2)Cp(g) → 9 Ni2Si(s) + 8 SiC(s) + 5 H2(g)", "electronic energy, and free energy at 200, 300 and 400 °C with each gas at 1 bar, in eV": {"rev-vdW-DF2": [-3.74, -6.49, -6.87, -7.23], "r²SCAN+rVV10": [-4.73, -7.48, -7.86, -8.22], "optB88-vdW": [-4.34, -7.09, -7.47, -7.83], "RPBE": [-1.29, -4.03, -4.41, -4.77]}, "agreement": "The functionals agree on the sign at 300 °C, where they differ by up to 3.45 eV, or 52% of its mean size."}, "SiH3CH3": {"reaction": "SiH3CH3(g) → SiC(s) + 3 H2(g)", "electronic energy, and free energy at 200, 300 and 400 °C with each gas at 1 bar, in eV": {"rev-vdW-DF2": [-0.01, -1.2, -1.38, -1.57], "r²SCAN+rVV10": [0.08, -1.11, -1.29, -1.48], "optB88-vdW": [0.03, -1.17, -1.35, -1.53], "RPBE": [0.6, -0.59, -0.77, -0.96]}, "agreement": "The functionals agree on the sign at 300 °C, where they differ by up to 0.61 eV, or 51% of its mean size."}}, "decomposition_in_the_gas": {"method": "Single points in Gaussian bases in our DFT code, on PBE0-D3(BJ) structures, for the single steps that a search with the learned potential OrbMol-v2 found likeliest. Saddles have transition-state theory's rates, and bonds that break without one a ceiling, from rejoining at every collision. The rates are for 10 Pa of the vapour in 100 Pa of N2, and are forward ones alone, so less is lost where the products rejoin. Surfaces, chains and routes of several steps aren't counted, and can be far faster. Against 5 measured rates of silanes' and aluminium alkyls' eliminations at high pressure, the rates were off by a mean factor of 18.1 in ωB97M-V, 19.8 in PBE0-D3(BJ) and 86.0 in r²SCAN-D4. As free-energy barriers, in ωB97M-V, 8 differences between them of over 0.2 eV (0.68 on average) were 29% off, and 100% had the right sign. So ωB97M-V missed our pass mark (tenfold, with differences under 50% off and 85% right in sign). No transition metal's rate was checked, nor the slowing at low pressure. These rates aren't in the simulation.", "Ni(CH2CHCH2)Cp": {"fastest_at_400_°C": "Ni(CH2CHCH2)Cp → NiHCp + CH2CCH2", "doubts": ["Some of these results are doubtful; see the notes after them."], "log10 of a ceiling on the calculated channels' forward rate per second at 200, 300 and 400 °C": {"ωB97M-V": [-7.3, -2.6, 0.7], "PBE0-D3(BJ)": [-8.6, -3.6, -0.2], "r²SCAN-D4": [-12.4, -6.8, -2.9], "ωB97M(2)": [-23.1, -15.6, -10.4], "CCSD(T)": [-15.0, -8.9, -4.7]}, "notes_on_the_results": {"doubts": ["The fastest channel, Ni(CH2CHCH2)Cp → NiHCp + CH2CCH2, needs a change of spin, so its real rate may be lower by many powers of ten.", "ωB97M-V's energy of Ni(CH2CHCH2)Cp → NiHCp + CH2CCH2 is 70 kJ/mol below CCSD(T)'s 337 (both electronic), so the main value is unsure.", "The energy of Ni(CH2CHCH2)Cp → NiHCp + CH2CCH2 by ωB97M(2) lies 97 kJ/mol outside the other functionals' 267 to 313 (all electronic). Either side may be wrong."]}}, "SiH3CH3": {"fastest_at_400_°C": "SiH3CH3 → SiHCH3 + H2", "doubts": ["This molecule is one of the check's. At 915 °C and high pressure, ωB97M-V's rate for single molecules is 1.8 times too slow."], "log10 of the calculated channels' forward rate per second at 200, 300 and 400 °C": {"ωB97M-V": [-14.1, -9.2, -5.7], "PBE0-D3(BJ)": [-12.9, -8.2, -4.9], "r²SCAN-D4": [-12.6, -7.9, -4.7], "ωB97M(2)": [-15.1, -10.0, -6.4], "CCSD(T)": [-14.6, -9.5, -6.0]}}}}, "simulated_growth": {"about": "Simulated every 25 °C. Growth is the metal's atoms a nm² in the last cycle, and counts from 0.15. It's unlimited, as in chemical vapour deposition, if it's over 30 or if a dose of the precursor by itself still deposits over a quarter as much after 200 to 1,900 s of it, on the shared steps, which lack any traps or routes that this cycle's add. That deposit may then still be changing, by tenfold or more. What one reactant deposits otherwise is named at about that share, and etching is a net loss of the metal. Such rates assume an endless supply of gas. Self-limited growth needn't be saturated, since the cycle may clear the residues that stop a reactant by itself. A window is where growth is self-limited, the metal's share of the deposit is within 9 at.% of the film's, the precursor doesn't go on depositing with its residues, and no foreign solid is named. One is named only if it's favoured at the end of every dose (in unlimited growth, of the precursor's), among the elements and the incomplete set of compounds, nearly all binary, that were calculated. The face also has to hold over one atom a nm² of each of its foreign elements, even if only in whole ligands, so a solid may be favoured within a window too. Of several, the one that gains most for each of its atoms is named, though another may be more stable. All four functionals put every checked deposition from a halide, a carbonyl or RuO4 too far uphill, by about half of its enthalpy's mean size, so a lack of growth, or etching, may be false even where they agree.", "doubt": "The precursor's carbon has no sink in the model's main runs, so any that stays shuts the face, and limits the growth by assumption. A lack of deposition by the precursor alone, or a window's upper end, is therefore no sign that it's stable. In the other limit, if its carbon can also become graphite with no barrier, which may be too easy, the precursor alone still stops up to 650 °C in rev-vdW-DF2. Other residues, or fragments that don't reach bare C, can still shut the face, so that is no sign of stability either.", "rev-vdW-DF2": {"outcomes": {"50 °C": "no growth of NiSi", "75 to 475 °C": "no growth of NiSi, with solid C favoured", "500 to 650 °C": "no growth of NiSi, with solid SiC favoured"}, "°C": [100, 150, 200, 250, 300, 350, 400], "Ni in a cycle": [0, 0, 0.0084, 0.046, 0.0066, 0, 0], "Si in a cycle": [0, 0, 0, 0.093, 0.013, 0.0094, 0], "Ni from the precursor alone, with no sink for its carbon": [0.0077, 0, 0, 0.022, 0.0076, 0, 0], "Ni from the precursor alone, if its residues can form solids, and its carbon graphite, with no barrier": [0.0077, 0, 0, 0.023, 0.0079, 0.0091, 0], "still_changing_in_the_last_cycle": "100, 250 and 350 °C", "earlier_cycles_that_did_grow_where_the_last_doesn't,_if_ten_or_more": {"250 °C": 62, "275 °C": 18}, "C left in broken ligands by its first dose": [13, 19, 21, 22, 19, 19, 26], "at_400_°C_where_the_cycles_give_no_growth": {"left_on_each_nm2": {"Si*": 13, "cyclo[CCCHCHCH]*": 3.7, "C2*": 0.36}, "most_limiting_step": "The face is still slowly filling with C, of which the doses remove less than they bring."}}, "r²SCAN+rVV10": {"outcomes": {"50 °C": "no growth of NiSi", "75 to 425 °C": "no growth of NiSi, with solid C favoured", "450 to 650 °C": "no growth of NiSi, with solid SiC favoured"}, "°C": [100, 150, 200, 250, 300, 350, 400], "Ni in a cycle": [0.0076, 0, 0.01, 0.047, 0.02, 0, 0], "Si in a cycle": [0, 0, 0, 0.04, 0.053, 0, 0], "Ni from the precursor alone, with no sink for its carbon": [0, 0, 0, 0.029, 0, 0, 0], "Ni from the precursor alone, if its residues can form solids, and its carbon graphite, with no barrier": [0, 0, 0, 0.029, 0, 0, 0], "still_changing_in_the_last_cycle": "100 to 125, 250 and 350 °C", "earlier_cycles_that_did_grow_where_the_last_doesn't,_if_ten_or_more": {"275 °C": 21}, "C left in broken ligands by its first dose": [13, 13, 20, 21, 19, 22, 27], "at_400_°C_where_the_cycles_give_no_growth": {"left_on_each_nm2": {"Si*": 13, "cyclo[CCCHCHCH]*": 3.9}}}, "optB88-vdW": {"outcomes": {"50 °C": "no growth of NiSi", "75 to 475 °C": "no growth of NiSi, with solid C favoured", "500 to 650 °C": "no growth of NiSi, with solid SiC favoured"}, "°C": [100, 150, 200, 250, 300, 350, 400], "Ni in a cycle": [0, 0, 0.0085, 0.05, 0.018, 0, 0], "Si in a cycle": [0, 0.0075, 0, 0.021, 0.017, 0, 0], "Ni from the precursor alone, with no sink for its carbon": [0, 0, 0, 0.0076, 0.01, 0, 0], "Ni from the precursor alone, if its residues can form solids, and its carbon graphite, with no barrier": [0, 0, 0, 0.0074, 0, 0, 0], "still_changing_in_the_last_cycle": "175, 275 and 325 °C", "earlier_cycles_that_did_grow_where_the_last_doesn't,_if_ten_or_more": {"275 °C": 37, "300 °C": 14}, "C left in broken ligands by its first dose": [13, 16, 21, 21, 20, 18, 25], "at_400_°C_where_the_cycles_give_no_growth": {"left_on_each_nm2": {"Si*": 12, "cyclo[CCCHCHCH]*": 3.9, "SiCH3*": 0.3, "C2*": 0.059}, "most_limiting_step": "None was confirmed. Making CHC* + H* → C2H2* ten times faster both ways raises the growth a few cycles later from 0.00012 to 0.00081, the most of 21 tried that pile up no residue, but that gain fades. Over the last 20 of 200 more cycles the mean growth is 4.6e-06 with that haste, and 4.3e-06 without. No other step was followed so long."}}, "RPBE": {"outcomes": {"50 to 100 °C": "no growth of NiSi", "125 to 650 °C": "no growth of NiSi, with solid C favoured"}, "°C": [100, 150, 200, 250, 300, 350, 400], "Ni in a cycle": [0, 0, 0, 0, 0.055, 0.043, 0], "Si in a cycle": [0, 0, 0, 0.0089, 0.033, 0.052, 0.053], "Ni from the precursor alone, with no sink for its carbon": [0, 0.023, 0, 0, 0.018, 0, 0], "Ni from the precursor alone, if its residues can form solids, and its carbon graphite, with no barrier": [0, 0.023, 0, 0, 0.023, 0.0068, 0], "still_changing_in_the_last_cycle": "325 to 375, 450 to 475, 525 and 650 °C", "earlier_cycles_that_did_grow_where_the_last_doesn't,_if_ten_or_more": {"325 °C": 28, "350 °C": 18, "375 °C": 11}, "C left in broken ligands by its first dose": [0.0097, 0.8, 2.6, 3.2, 4.0, 3.7, 1.9], "at_400_°C_where_the_cycles_give_no_growth": {"left_on_each_nm2": {"Si*": 2.6, "cyclo[CCCHCHCH]*": 2.5, "C2*": 0.18, "Ni*": 0.07}, "most_limiting_step": "The face is still slowly filling with C, of which the doses remove less than they bring."}}, "rev-vdW-DF2, if every adsorbate crowds every other": {"50 to 75 °C": "no growth of NiSi", "100 °C": "no growth of NiSi, with solid SiC favoured", "125 to 325 °C": "no growth of NiSi, with solid C favoured", "350 to 375 °C": "self-limited growth, with solid C favoured", "400 to 650 °C": "no growth of NiSi, with solid C favoured"}}, "one_simulated_cycle": {"about": "Cycle 100 of rev-vdW-DF2's simulation at 400 °C, on each nm². Only the largest amounts are given.", "doses": [{"dose": "Ni(CH2CHCH2)Cp", "gases_given_off_less_taken_up": {}, "left_after_its_purge": {"Si*": 13, "cyclo[CCCHCHCH]*": 3.7, "C2*": 0.36}, "change_in_solids": {}}, {"dose": "SiH3CH3", "gases_given_off_less_taken_up": {}, "left_after_its_purge": {"Si*": 13, "cyclo[CCCHCHCH]*": 3.7, "C2*": 0.36}, "change_in_solids": {}}]}, "simulated_window_up_to_400_°C": {"rev-vdW-DF2": "none", "r²SCAN+rVV10": "none", "optB88-vdW": "none", "RPBE": "none", "agreement": "No functional has one.", "rev-vdW-DF2, if every adsorbate crowds every other": "none"}}